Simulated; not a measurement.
{"formula": "Cs2Cd3Te4", "space_group": "Ibam", "property": "relaxed structure and ground state", "method": {"name": "r²SCAN", "program": "VASP 6.6.1", "in_general": "The crystal is relaxed with density functional theory in VASP, a plane-wave PAW code, using r²SCAN, a meta-GGA functional, with spin. DFT starts from a learned potential's guess (PET-MAD or PET-OMat) where that lies near the starting structure, and from the starting structure too where the guess goes far. A few collinear magnetic orders are tried wherever a moment survives, and the relaxation keeps the starting symmetry unless such an order lowers it. All this is at 0 K, for perfectly ordered crystals, without zero-point energy, spin–orbit coupling, a Hubbard U or long-range dispersion forces. VASP gives the energies, forces and stresses, and our own optimiser moves the atoms and the cell, with the stress corrected for the finite cutoff.", "caveats": ["Spin–orbit coupling, which is left out, may narrow this gap. In our tests on 257 tellurides, pooled over methods from PBE and r²SCAN to hybrids and G₀W₀, it took 0.2 eV off the gap in the median, and up to 0.6."]}, "values": {"volume_Å3_per_atom": 39.42, "density_g_per_cm3": 5.21, "formation_energy_eV_per_atom": -0.893, "cohesive_energy_eV_per_atom": 2.41, "band_gap_eV": 2.16, "least_direct_gap_eV": 2.16, "magnetic_order": "none"}, "structure": {"cell": {"a": 6.801, "b": 13.27, "c": 15.725}, "sites": [["Cs", "8j", 0.231, 0.3777, 0], ["Cd", "4a", 0, 0, 0.25], ["Cd", "8g", 0, 0.2726, 0.25], ["Te", "16k", 0.2246, 0.8689, 0.3571]], "relaxed_in": "r²SCAN", "starting_structure": "a measured one from the Crystallography Open Database", "before_relaxation": {"space_group": "Ibam", "cell": {"a": 6.667, "b": 13.01, "c": 15.39}, "sites": [["Cs", "8j", 0.2312, 0.378, 0], ["Cd", "4a", 0, 0, 0.25], ["Cd", "8g", 0, 0.2719, 0.25], ["Te", "16k", 0.2264, 0.8697, 0.3593]]}}, "measured": ["Measured at an unlisted temperature: a = 6.667 Å, b = 13.010 Å and c = 15.390 Å (Narducci and Ibers, Journal of Alloys and Compounds 306, 170, 2000; COD 1521662). The relaxed volume is 6.3% larger. In the measured cell, the relaxed fractional coordinates put every atom within 0.04 Å of its measured place."], "notes_on_the_results": {"notes": ["Relaxed Cs₂Cd₃Te₄: space group Ibam, 18 atoms in the primitive cell, 39.42 Å³ per atom, 5.21 g/cm³", "Neighbours: Cs has 8 Te at 3.97 to 4.11 Å [CsTe₈ cube]. Cd1 has 4 Te at 2.86 Å [CdTe₄ tetrahedron, angles 105 to 116°]. Cd2 has 4 Te (2 at 2.82 and 2 at 2.95 Å) and 2 Cd at 3.45 Å [CdTe₄ tetrahedron, angles 101 to 126°]. Te has 3 Cd (1 at 2.82, 1 at 2.86 and 1 at 2.95 Å) and 4 Cs at 3.97 to 4.11 Å.", "Formation energy: −0.893 eV per atom, from bcc Cs (space group Im-3m), hcp Cd (space group P6_3/mmc) and trigonal Te (space group P3_121).", "Magnetism: no moments survive from a start with parallel spins.", "Band gap (r²SCAN): 2.16 eV, direct, at Γ. Spin–orbit coupling, which is left out, may narrow this gap. In our tests on 257 tellurides, pooled over methods from PBE and r²SCAN to hybrids and G₀W₀, it took 0.2 eV off the gap in the median, and up to 0.6."]}, "run_times": {"this_calculation": ["VASP, r²SCAN single point (18 atoms, 16 k-points, spin-polarised, light settings): 8.7 min on 4 vCPUs (Intel Xeon).", "The learned potential PET-OMat, finite-difference Hessian to precondition DFT's relaxation, 2 runs (18 atoms): 8 s each on 4 vCPUs (Intel Xeon).", "VASP, r²SCAN relaxation, 2 runs (18 atoms): 8.1 min (45 k-points, 3 steps) and 18 min (16 k-points, 8 steps) on 16 vCPUs.", "VASP, r²SCAN single point with band energies (18 atoms, 24 k-points, bands at 33 k-points): 6.7 min on 16 vCPUs (AMD EPYC).", "Together these used 9.3 vCPU-hours."]}}